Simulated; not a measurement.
{"formula": "NbMo2Te6", "space_group": "C2/m", "property": "electric field gradients and quadrupole couplings", "method": {"name": "r²SCAN+rVV10", "program": "dft", "known_error": "In our tests on 74 crystals, none a known magnet or with a U, 83 quadrupole couplings lay typically 10% from the measured ones, but small ones can be far off, and in four salts with nearly degenerate d orbitals Fe's Mössbauer splittings were mostly 1.6 to 3 times too large."}, "notes": ["The gradients are for atoms at rest. Vzz is the tensor's principal value of largest size. A coupling is the size of eQVzz/h, for the isotope's tabulated quadrupole moment Q (Stone, IAEA, INDC(NDS)-0833, 2021). A site's number counts its element's sites in the structure's order.", "Spin–orbit coupling is left out, which can move the gradients at and beside Te. In our tests it moved some heavy elements' by next to nothing, and Bi's in Bi₂Se₃ by over half.", "The gradients are those of the magnetic state, whose order, uneven filling of the orbitals or slight distortion can give a site a gradient or an asymmetry that the structure's symmetry forbids. Where it makes a site's atoms differ, the largest is given. An NQR line leaves out the hyperfine field of that order, which would split it."], "caution": "Some of these results are doubtful; see the notes after them.", "values": {"sites": {"Nb": {"Vzz_1e21_V_per_m2": -8.34, "asymmetry": 0.78, "Vzz_axis": "at 44° to its shortest bond (to Te)", "isotope": "93Nb", "quadrupole_coupling_size_MHz": 64.6, "highest_NQR_line_MHz": 10.2}, "Mo": {"Vzz_1e21_V_per_m2": -7.16, "asymmetry": 0.15, "isotope": "95Mo", "quadrupole_coupling_size_MHz": 3.81, "highest_NQR_line_MHz": 1.14}, "Te1": {"Vzz_1e21_V_per_m2": -23.4, "asymmetry": 0.17}, "Te2": {"Vzz_1e21_V_per_m2": -20.3, "asymmetry": 0.36}, "Te3": {"Vzz_1e21_V_per_m2": -23.4, "asymmetry": 0.4}}}, "structure": {"cell": {"a": 17.662, "b": 3.584, "c": 8.265, "beta": 113.94}, "sites": [["Nb", "2a", 0, 0, 0], ["Mo", "4i", 0.3198, 0, 0.6378], ["Te", "4i", 0.1623, 0, 0.5934], ["Te", "4i", 0.1704, 0, 0.0952], ["Te", "4i", 0.4956, 0, 0.7402]], "relaxed_in": "r²SCAN+rVV10", "starting_structure": "a calculated one from the Alexandria database"}, "ground_state": {"method": "r²SCAN+rVV10", "program": "dft", "energy_above_hull_meV_per_atom": 91, "magnetic_order": "antiferromagnetic"}, "notes_on_the_results": {"notes": ["By Löwdin's projections, Nb's d orbitals hold 4.26 electrons, and dxy + dx²−y² − (dxz + dyz)/2 − dz² is −0.21, with z along the axis of Vzz. These counts move charge from anions to cations, so they compare only between sites with like neighbours, and to about 0.03 electron. A positive imbalance makes Vzz more positive, but uneven p orbitals, which aren't counted, often outweigh it.", "At Mo, Te1, Te2 and Te3, a coarser mesh of k-points may change the gradient by up to a quarter, or by 0.04 × 10²¹ V/m² where it is small.", "The remaining notes are on the crystal's structure and ground state.", "Only some starts reach its moments, and DFT often gives such a metal moments that the real one lacks, so this one's may not be real.", "The ground state's bands, in r²SCAN+rVV10, touch or overlap only slightly, and that functional can close a real gap."]}, "run_times": {"this_property": ["r²SCAN+rVV10 single point with electric field gradients, 2 runs (18 atoms, spin-polarised): 4.6 min (210 k-points) and 9.3 min (420 k-points) on 16 vCPUs (Intel Xeon).", "r²SCAN+rVV10 single point (18 atoms, 240 k-points, spin-polarised): 6.3 min on 16 vCPUs (Intel Xeon).", "Together these used 5.4 vCPU-hours."]}}